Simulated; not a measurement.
{"formula": "Li2TlSbCl6", "space_group": "R-3", "property": "refractive index and optical absorption", "method": {"name": "r²SCAN+rVV10 by independent particles, moved to HSE06's gap, without excitons, local fields, phonons or spin–orbit coupling", "program": "dft", "known_error": "In our tests on 54 crystals with direct gaps over 1.2 eV, it missed the refractive index measured below the gap by 3% on average, while Abbe numbers were about a quarter too high, and absorption near the edge was often only half the measured."}, "notes": ["If p, d or f levels of Tl and Sb form a band edge, spin–orbit coupling mixes them, which can shrink the spread between polarisations.", "The onsets share the error of HSE06's gap. In our tests on ten halides of Tl or Pb, HSE06 without spin–orbit coupling missed the measured gap by 0.3 eV on average, either way.", "In our tests on five halides of Tl or Pb, HSE06's gap with the coupling was 0.4 to 1.0 eV narrower than the measured one.", "The remaining notes are on the crystal's structure and ground state.", "Without spin–orbit coupling, the gap in r²SCAN+rVV10 of a halide of Tl or Pb is typically about 10% too narrow.", "With spin–orbit coupling a gap in r²SCAN+rVV10 is usually too narrow, so it needn't be nearer the real one than the gap without."], "caution": "Some of these results are doubtful; see the notes after them.", "values": {"refractive_index_at_long_wavelengths": 1.94, "electronic_permittivity": 3.77, "refractive_index_at_589_nm": 2.02, "refractive_index_at_589_nm_by_polarisation": {"across c": 2.02, "along c": 2.04}, "birefringence_at_long_wavelengths": 0.018, "birefringence_at_589_nm": 0.025, "abbe_number": 15, "onset_of_direct_absorption_at_1_per_μm_eV": 3.61, "onset_above_band_gap_eV": 0.07, "onset_of_direct_absorption_at_10_per_μm_eV": 3.94, "direct_absorption_at_589_nm_per_μm": 0, "efficiency_of_an_ideal_solar_cell_0.5_μm_thick_by_direct_absorption_percent": 0.8}, "structure": {"cell": {"a": 6.507, "c": 22.687}, "sites": [["Li", "6c", 0, 0, 0.1705], ["Tl", "3a", 0, 0, 0], ["Sb", "3b", 0, 0, 0.5], ["Cl", "18f", -0.0021, 0.3413, 0.5637]], "relaxed_in": "r²SCAN+rVV10", "starting_structure": "a calculated one from the Alexandria database"}, "ground_state": {"method": "r²SCAN+rVV10", "program": "dft", "energy_above_hull_meV_per_atom": 50, "magnetic_order": "none"}, "notes_on_the_results": {"notes": ["Every transition is moved up by 0.47 eV, which makes the least direct gap 3.55 eV, as in HSE06. That is also its band gap.", "The transition across r²SCAN+rVV10's least direct gap, at Γ, is allowed: its Kane energy 2|p|²/m is 1.36 eV, as a mean over polarisations (0.00 across c and 4.1 along c).", "Some polarisation reaches 1 per μm at 3.56 eV, and at 3.77 eV all of them do, a spread of 0.22 eV. By axis, it is first reached at 3.77 eV across c and 3.56 eV along c.", "Up to 11 eV, the mean ε₂, smoothed by 0.1 eV, has peaks of 5.2 at 4.4 eV, 6.2 at 6.5 eV and 4.8 at 10.6 eV.", "Spin–orbit coupling, which is left out, narrows the least direct gap by 0.32 eV, and may move the onsets by as much."]}, "run_times": {"this_property": ["HSE06 single point with band energies (10 atoms, 25 k-points, bands at 4 k-points): 17 s on 16 vCPUs (Intel Xeon).", "r²SCAN+rVV10 single point with independent-particle optics (10 atoms, 81 k-points, 88 bands, k·p interpolation between the k-points): 25 s on 4 vCPUs (AMD EPYC).", "r²SCAN+rVV10 single point with independent-particle optics (10 atoms, 81 k-points, 1 k-point for the optics, 22 empty bands): 30 s on 4 vCPUs (Intel Xeon).", "Together these used 8.2 vCPU-minutes."]}}